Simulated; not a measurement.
{"formula": "MgH2", "space_group": "P4_2/mnm", "property": "orbital make-up of the electronic states", "method": {"name": "r²SCAN, with Löwdin's projections of the states", "program": "our DFT code", "known_error": "In our tests on 61 crystals, our DFT code and VASP agreed within 0.05 eV on a centre and 1 point on a share nine times in ten, but another choice of orbitals often changes a share by 10 to 60% of itself, and typically moves a centre by 0.1 eV, or by 0.3 for an early metal's d and 0.7 for a metal's p."}, "notes": ["Our DFT code projects the states on free atoms' orbitals, made orthogonal by Löwdin's method, and our own script averages over energy, so counts and shares are approximate.", "A shell's centre is the mean energy of the middle 80% of its filled states, over all its element's atoms, and its marks are the means around their 10% and 90% points. Its count includes its share of the bonds, so a formally empty shell has one too.", "Energies are from the valence-band top, and states are counted down to −12 eV. A shell may have gaps between its marks, so its centre is a mean and needn't be a level. Weight in a distant band can pull a mark far out, and the centre too.", "The shares of the highest filled and the lowest empty state are means over any states that are degenerate with them. Those within 0.3 eV can differ, since a flatter band nearby can outweigh that state.", "The remaining notes are on the crystal's structure and ground state.", "The gap in r²SCAN is typically 20 to 30% too narrow, by our tests."], "caution": "Some of these results are doubtful; see the notes after them.", "structure": {"cell": {"a": 4.485, "c": 2.996}, "sites": [["Mg", "2a", 0, 0, 0], ["H", "4f", 0.3047, 0.3047, 0]], "relaxed_in": "r²SCAN", "starting_structure": "a measured one from the Crystallography Open Database"}, "values": {"filled_shells": {"H 1s": {"electrons_per_atom": 1.7, "centre_eV": -1.8, "lower_mark_eV": -4.4, "upper_mark_eV": -0.4}}, "shares_within_0.3_eV_of_the_valence_band_top_percent": {"H 1s": 96, "the rest": 4}, "shares_within_0.3_eV_of_the_conduction_band_bottom_percent": {"H 1s": 3, "the rest": 97}, "shares_of_the_highest_filled_state_percent": {"H 1s": 95, "the rest": 5}, "shares_of_the_lowest_empty_state_percent": {"H 1s": 2, "the rest": 98}}, "ground_state": {"method": "r²SCAN", "program": "our DFT code", "energy_above_hull_meV_per_atom": 0, "magnetic_order": "none"}, "notes_on_the_results": {"notes": ["The rest of the states lies in shells that aren't named, such as most elements' outer s, or in no orbital, as between the atoms. At the conduction-band bottom it is so large that the named shells are a poor description. Most metals' empty p shells aren't projected on, so their neighbours' counts and shares take in part of that weight."]}, "run_times": {"this_property": ["Our DFT code, r²SCAN single point with density of states (6 atoms, 324 k-points, 3,211-point k-mesh for the density of states): 8 s on 4 vCPUs (AMD EPYC)."]}}